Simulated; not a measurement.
{"material": "amorphous SiO₂/largely crystalline HfO₂ with an oxide layer of 75% Dy and 25% Ti", "family": "dipole layers between amorphous silica and largely crystalline hafnia", "design": {"dopant": "Dy", "codopant": "Ti", "share": 25}, "added_cations_1e14_per_cm2": {"Dy": 5.44, "Ti": 1.81}, "method": "Learned potentials made this structure. NEP89 quenched the two films, and PET-MAD relaxed them, and then, with every mass set to 25 u, melted the middle of the stack at 5000 K, held it at 3200 K for 4.5 ps, cooled it to 1400 K in 9 ps and then to 100 K, and relaxed it. r²SCAN in our DFT code at 500 eV (PAW, Γ point, dipole correction) then relaxed it for up to 12 steps, towards 0.12 eV/Å. Atoms tagged 0 stayed where the potentials put them, and those tagged 2 moved as one body. The undoped stacks' and crystalline oxides' values were calculated beforehand in our DFT code, with the same PAW files. A threshold shift is the vacuum step of a blank, which is the same stack with a layer of HfO₂, less this stack's. The learned potential is poor for open 4f shells, so it melted Y in place of Dy, and only the DFT relaxation tells the two apart. There Dy is trivalent, with its 4f electrons held in the core, so their levels are left out of the gap.", "check_against_measurements": "This method missed its check: for six elements, differences between mean shifts were 0.32 V off, where 0.25 was allowed and predicting no change gives 0.44. That supports a large change's direction, and not its size. The other quantities are unchecked. Measured with Dy alone, in other stacks: about −0.25 V from a 1 nm cap, of which an unknown share reached the interface (Van Elshocht et al., Journal of Vacuum Science and Technology B 27, 209, 2009). Measured with Ti alone, in other stacks: about +0.25 V for 1 nm of its oxide (Maeng et al., Applied Physics Letters 96, 082905, 2010).", "limits": "There is no silicon channel, gate metal or fixed charge, and the layer was put at the interface by hand. The potentials have no explicit long-range electrostatics. PET-MAD's energies favour large dipoles more than r²SCAN's do, so it probably exaggerates differences between layers. The slab's free faces can set its gap. The melt's height is fixed by an assumed volume for each oxide, which the added thickness mostly repeats.", "note": "This is one small glass. Its step scatters from glass to glass by 0.6 to 1.2 V, depending on the layer, so only the mean of many is a prediction. A state's shares are as our DFT code divides it among the atoms, and another division would give other shares.", "caution": "Some of these results are doubtful; see the notes after them.", "zero_of_the_shifts": "The blank only adds HfO₂ to HfO₂, which should shift nothing, yet its vacuum step lies 0.26 ± 0.05 V from that of the stack with no layer, for an unknown cause. So the zero of these shifts is unsure by about that much, and those from the blank were mostly more negative than the measured ones. This layer's mean shift is negative from the blank and positive from the stack with no layer, so the calculation doesn't show which way it moves a threshold.", "threshold_shift_of_all_cells_V": {"mean": -0.188, "standard_error": 0.069, "cells": 127, "mean_from_the_stack_with_no_layer": 0.077}, "r2SCAN": {"vacuum_step_hafnia_less_silica_eV": -1.753, "slab_gap_eV": 3.708, "highest_filled_state_shares": {"O": 0.95, "Si": 0.02, "Hf": 0.01, "Dy": 0.01, "Ti": 0.01}, "lowest_empty_state_shares": {"O": 0.25, "Si": 0.0, "Hf": 0.07, "Dy": 0.03, "Ti": 0.65}, "threshold_shift_V": 0.078, "largest_force_left_eV_per_angstrom": 0.086, "dopants": {"Dy": {"effective_coordination_number": 5.45, "oxygen_bond_angstrom": 2.26, "share_of_its_oxygens_on_Si": 0.65, "share_of_its_oxygens_on_Hf": 0.46}, "Ti": {"effective_coordination_number": 4.36, "oxygen_bond_angstrom": 1.861, "share_of_its_oxygens_on_Si": 0.11, "share_of_its_oxygens_on_Hf": 0.67}}, "Si_O_Si_bridges": 37, "oxygens_on_one_Si": 22, "O_O_bonds": 0}, "structure_from_the_learned_potentials": {"cell_angstrom": [10.5, 10.5, 29.0], "elements": "O O O Si O O O Si Si Si O O O O Si O O O O O O O O O O Si Si O O O Si Si O Si O O Si O O O Si Si Si O Si O O Si O O O O O O O O Si O Si O O Si Si O Si O Si Si O Si O O O Hf O O Hf O O Hf O O O Hf O O Hf Hf Hf O O Hf Hf O O O Hf Hf O O O O O O O Hf O Hf Hf Hf O O O O O O O Hf O O Hf O O Hf O Hf O O O Hf Hf O Hf O O O O O O O O Hf Hf O Dy O Dy O O O Dy Dy O Dy Ti O O O O O O Ti Dy O O", "tags": "100111011010110110000010100110101110001000001010011100100010110000110111221221111112122221112211212222122111121212221111221121111111212112222121111111111111111111111", "positions_angstrom": [[2.983, 1.495, 14.181], [8.244, 7.063, 5.068], [1.873, 1.411, 6.888], [4.896, 4.445, 11.794], [3.945, 5.741, 12.08], [2.428, 6.178, 10.004], [1.326, 9.439, 7.157], [7.026, 6.256, 10.784], [9.794, 2.635, 9.537], [7.905, 9.722, 8.364], [0.511, 1.502, 13.534], [9.821, 8.393, 6.347], [5.904, 7.374, 10.786], [8.204, 2.893, 13.516], [4.308, 3.884, 6.277], [1.878, 10.0, 12.586], [6.155, 2.418, 9.285], [9.495, 9.501, 8.693], [7.973, 9.884, 5.153], [5.726, 4.216, 5.553], [7.394, 2.097, 5.421], [3.8, 10.243, 7.382], [8.744, 9.684, 12.413], [7.485, 3.846, 7.47], [7.362, 5.809, 9.25], [7.238, 3.66, 5.857], [0.405, 1.994, 6.637], [0.224, 2.41, 10.833], [8.372, 6.792, 11.527], [1.698, 5.361, 7.624], [1.689, 0.474, 13.974], [2.68, 9.256, 8.004], [4.272, 3.856, 10.426], [2.745, 10.299, 11.099], [8.53, 1.708, 10.053], [7.784, 0.582, 7.483], [1.443, 4.853, 6.093], [3.001, 4.612, 5.582], [2.985, 1.384, 11.328], [8.394, 4.509, 5.079], [8.338, 4.94, 8.328], [3.43, 1.327, 7.277], [1.965, 6.646, 8.563], [0.536, 7.417, 8.62], [7.423, 2.358, 14.779], [4.382, 4.26, 7.881], [9.352, 4.177, 9.341], [0.031, 8.687, 7.749], [7.431, 8.528, 7.325], [2.305, 9.746, 9.6], [4.218, 9.7, 11.373], [8.215, 0.963, 15.166], [0.649, 3.451, 6.0], [0.347, 5.81, 5.29], [6.954, 10.173, 9.588], [4.195, 2.248, 6.19], [9.213, 5.822, 5.605], [9.158, 5.789, 7.232], [6.954, 1.251, 10.081], [9.852, 1.128, 5.757], [6.419, 4.917, 11.608], [8.109, 0.042, 16.484], [8.248, 0.815, 5.929], [3.086, 7.684, 7.944], [8.273, 8.459, 5.91], [10.147, 2.132, 8.032], [2.36, 6.064, 11.609], [4.72, 3.159, 9.064], [3.798, 1.894, 8.749], [1.034, 2.826, 18.681], [2.247, 7.496, 12.313], [6.647, 1.24, 11.648], [9.253, 1.111, 21.656], [5.329, 9.948, 22.357], [6.635, 6.524, 15.873], [4.055, 2.805, 23.554], [5.528, 6.268, 22.044], [4.85, 7.916, 17.386], [9.667, 7.956, 21.332], [3.486, 5.019, 19.597], [0.557, 9.992, 19.736], [1.206, 6.558, 16.049], [4.867, 6.541, 19.637], [2.949, 7.83, 23.3], [7.352, 7.347, 18.158], [1.161, 4.481, 21.861], [5.422, 2.735, 22.014], [7.882, 1.068, 23.192], [0.491, 6.477, 21.844], [5.33, 1.851, 19.477], [7.555, 4.741, 18.25], [7.01, 0.45, 19.621], [2.708, 4.484, 23.163], [3.51, 9.785, 23.749], [9.047, 3.983, 21.399], [7.335, 6.978, 20.988], [0.09, 2.679, 22.121], [3.636, 1.594, 18.48], [6.128, 8.216, 22.846], [6.977, 6.056, 23.541], [3.915, 4.388, 21.518], [6.443, 4.454, 21.637], [5.089, 4.257, 18.553], [8.843, 9.589, 23.154], [1.254, 8.426, 22.391], [4.222, 3.119, 15.058], [2.535, 3.161, 19.286], [5.538, 8.264, 15.375], [9.084, 4.057, 19.404], [8.104, 7.69, 22.715], [4.79, 9.575, 14.124], [9.251, 2.738, 23.673], [1.929, 6.237, 20.115], [1.578, 2.814, 23.726], [1.679, 6.239, 23.605], [1.233, 0.822, 22.185], [5.494, 9.593, 20.088], [1.002, 6.427, 18.203], [7.867, 2.38, 19.292], [9.605, 7.635, 14.208], [10.34, 9.918, 21.592], [3.982, 7.858, 21.642], [8.4, 9.644, 19.991], [5.91, 6.02, 17.69], [6.266, 0.125, 23.932], [6.476, 2.929, 17.89], [5.86, 1.956, 14.49], [1.433, 1.514, 17.816], [9.57, 10.302, 17.115], [8.64, 7.693, 19.531], [0.933, 9.865, 17.893], [10.028, 7.849, 17.883], [8.015, 4.382, 23.039], [2.078, 8.139, 18.324], [6.546, 1.007, 21.627], [9.883, 5.98, 19.704], [2.521, 4.238, 14.836], [6.776, 2.82, 23.522], [9.407, 6.114, 23.051], [3.932, 1.009, 21.678], [4.134, 6.096, 23.563], [4.037, 8.443, 19.138], [2.808, 1.204, 23.325], [3.243, 10.214, 18.402], [8.618, 7.329, 16.159], [4.523, 2.162, 16.861], [4.849, 0.877, 12.794], [0.079, 2.577, 19.947], [7.018, 0.678, 17.569], [1.366, 4.96, 12.115], [4.673, 7.899, 12.412], [1.338, 7.943, 14.237], [7.395, 9.144, 16.002], [9.077, 1.334, 12.352], [2.984, 5.7, 15.801], [4.446, 3.381, 12.928], [2.82, 5.523, 17.728], [0.275, 4.128, 18.043], [4.698, 4.826, 16.029], [3.694, 7.163, 14.839], [1.436, 9.931, 15.192], [8.335, 8.049, 12.873], [1.815, 2.926, 12.372], [6.647, 7.835, 13.619], [7.314, 3.247, 16.124]]}, "structure_after_r2SCAN": {"cell_angstrom": [10.5, 10.5, 29.0], "elements": "O O O Si O O O Si Si Si O O O O Si O O O O O O O O O O Si Si O O O Si Si O Si O O Si O O O Si Si Si O Si O O Si O O O O O O O O Si O Si O O Si Si O Si O Si Si O Si O O O Hf O O Hf O O Hf O O O Hf O O Hf Hf Hf O O Hf Hf O O O Hf Hf O O O O O O O Hf O Hf Hf Hf O O O O O O O Hf O O Hf O O Hf O Hf O O O Hf Hf O Hf O O O O O O O O Hf Hf O Dy O Dy O O O Dy Dy O Dy Ti O O O O O O Ti Dy O O", "tags": "100111011010110110000010100110101110001000001010011100100010110000110111221221111112122221112211212222122111121212221111221121111111212112222121111111111111111111111", "positions_angstrom": [[3.081, 1.522, 14.183], [8.244, 7.063, 5.068], [1.873, 1.411, 6.888], [4.922, 4.47, 11.748], [3.992, 5.774, 12.055], [2.456, 6.124, 9.969], [1.326, 9.439, 7.157], [7.054, 6.257, 10.739], [9.828, 2.662, 9.532], [7.905, 9.722, 8.364], [0.606, 1.522, 13.53], [9.821, 8.393, 6.347], [5.958, 7.396, 10.747], [8.354, 3.009, 13.352], [4.308, 3.884, 6.277], [1.974, 10.007, 12.622], [6.161, 2.419, 9.308], [9.495, 9.501, 8.693], [7.973, 9.884, 5.153], [5.726, 4.216, 5.553], [7.394, 2.097, 5.421], [3.8, 10.243, 7.382], [8.888, 9.698, 12.192], [7.485, 3.846, 7.47], [7.328, 5.803, 9.205], [7.238, 3.66, 5.857], [0.405, 1.994, 6.637], [0.274, 2.452, 10.826], [8.438, 6.767, 11.421], [1.698, 5.361, 7.624], [1.792, 0.518, 13.981], [2.68, 9.256, 8.004], [4.272, 3.885, 10.396], [2.78, 10.327, 11.081], [8.575, 1.721, 10.035], [7.784, 0.582, 7.483], [1.443, 4.853, 6.093], [3.001, 4.612, 5.582], [2.982, 1.412, 11.33], [8.394, 4.509, 5.079], [8.338, 4.94, 8.328], [3.43, 1.327, 7.277], [1.965, 6.646, 8.563], [0.536, 7.417, 8.62], [7.574, 2.45, 14.602], [4.382, 4.26, 7.881], [9.36, 4.197, 9.344], [0.031, 8.687, 7.749], [7.431, 8.528, 7.325], [2.305, 9.755, 9.603], [4.269, 9.761, 11.316], [8.329, 0.998, 14.904], [0.649, 3.451, 6.0], [0.347, 5.81, 5.29], [6.969, 10.188, 9.591], [4.195, 2.248, 6.19], [9.213, 5.822, 5.605], [9.158, 5.789, 7.232], [7.002, 1.264, 10.082], [9.852, 1.128, 5.757], [6.447, 4.93, 11.574], [8.288, 0.116, 16.267], [8.248, 0.815, 5.929], [3.086, 7.684, 7.944], [8.273, 8.459, 5.91], [10.147, 2.132, 8.032], [2.416, 6.101, 11.571], [4.729, 3.157, 9.054], [3.798, 1.894, 8.749], [1.257, 2.883, 18.435], [2.344, 7.581, 12.169], [6.743, 1.25, 11.655], [9.502, 1.178, 21.412], [5.578, 10.015, 22.113], [6.772, 6.591, 15.699], [4.304, 2.872, 23.311], [5.777, 6.336, 21.801], [5.05, 8.007, 17.248], [9.919, 8.019, 21.09], [3.679, 5.095, 19.381], [0.739, 10.033, 19.484], [1.362, 6.583, 15.827], [5.077, 6.599, 19.45], [3.198, 7.898, 23.057], [7.567, 7.399, 17.964], [1.41, 4.548, 21.618], [5.671, 2.802, 21.77], [8.132, 1.136, 22.949], [0.74, 6.545, 21.6], [5.581, 1.977, 19.35], [7.756, 4.814, 18.057], [7.251, 0.519, 19.393], [2.958, 4.551, 22.92], [3.759, 9.853, 23.506], [9.296, 4.056, 21.158], [7.582, 7.04, 20.752], [0.339, 2.747, 21.878], [3.868, 1.639, 18.41], [6.377, 8.284, 22.602], [7.226, 6.123, 23.298], [4.164, 4.456, 21.275], [6.692, 4.521, 21.394], [5.279, 4.346, 18.353], [9.092, 9.657, 22.911], [1.503, 8.493, 22.148], [4.341, 3.133, 14.982], [2.741, 3.24, 19.075], [5.718, 8.355, 15.253], [9.316, 4.123, 19.162], [8.353, 7.757, 22.472], [4.934, 9.671, 14.038], [9.5, 2.806, 23.43], [2.158, 6.372, 19.89], [1.827, 2.881, 23.483], [1.928, 6.307, 23.362], [1.482, 0.89, 21.942], [5.712, 9.677, 19.854], [1.209, 6.528, 17.953], [8.112, 2.446, 19.067], [9.74, 7.723, 14.029], [10.589, 9.986, 21.349], [4.231, 7.926, 21.399], [8.596, 9.701, 19.806], [6.099, 6.104, 17.528], [6.515, 0.193, 23.688], [6.678, 3.016, 17.721], [6.0, 2.075, 14.358], [1.675, 1.57, 17.587], [9.747, 10.449, 16.909], [8.884, 7.775, 19.295], [1.134, 9.948, 17.619], [10.218, 7.941, 17.62], [8.264, 4.449, 22.796], [2.281, 8.22, 18.022], [6.795, 1.074, 21.384], [10.108, 6.048, 19.444], [2.644, 4.254, 14.709], [7.025, 2.888, 23.279], [9.656, 6.182, 22.808], [4.181, 1.076, 21.435], [4.383, 6.164, 23.32], [4.208, 8.505, 18.994], [3.057, 1.272, 23.081], [3.432, 10.278, 18.324], [8.783, 7.324, 15.955], [4.721, 2.201, 16.774], [4.909, 0.933, 12.719], [0.314, 2.636, 19.712], [7.195, 0.754, 17.35], [1.406, 5.054, 12.155], [4.736, 7.956, 12.354], [1.437, 8.01, 14.087], [7.608, 9.186, 15.841], [9.192, 1.35, 12.297], [3.158, 5.752, 15.592], [4.467, 3.378, 12.847], [3.023, 5.609, 17.514], [0.496, 4.177, 17.791], [4.861, 4.865, 15.829], [3.873, 7.233, 14.668], [1.568, 9.956, 15.2], [8.45, 8.088, 12.7], [1.868, 3.0, 12.394], [6.781, 7.929, 13.48], [7.552, 3.288, 15.974]]}, "notes_on_the_results": {"known_limit": "Where our DFT code holds a lanthanide's 4f shell in the core, it uses pslibrary's PAW files with an added f projector. That projector was set by agreement with VASP, so a repeat in VASP isn't wholly independent. "}, "run_times": ["melt and quench of 2 cells with the learned potential PET-MAD, 64 runs (165 atoms): 1,990 to 5,839 s each on 4 vCPUs (AMD EPYC, Intel Xeon).", "r²SCAN relaxation in our DFT code, 128 runs (165 atoms): 114 to 1,464 s each on 16 vCPUs (AMD EPYC, Intel Xeon).", "HSE06 single point in our DFT code, 4 runs (165 atoms): 517 to 882 s each on 16 vCPUs (AMD EPYC)."]}